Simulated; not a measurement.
{"formula": "ErFe2Si2", "space_group": "I4/mmm", "property": "Bader charges", "method": {"name": "r²SCAN, with Bader's analysis of the density", "program": "our DFT code", "known_error": "In our tests on ten compounds of lanthanides with 4f in the core, our DFT code's charge on the lanthanide was 0.03 to 0.08 e higher than VASP's, and no other element's differed by more."}, "notes": ["A Bader charge is not an oxidation state: in a salt it's usually smaller, and in an alloy it also counts how the atoms share the space.", "Our own script averages the atoms' charges, and gives any maximum of the density on a bond between two like atoms of a non-metal or metalloid to those atoms.", "Electrons between the atoms, as in an electride, count as an atom's unless the density has a maximum there.", "The remaining notes are on the crystal's structure and ground state.", "Er is calculated as trivalent, with its 4f electrons held in the core, so their moment and levels are left out. Its PAW file is pslibrary's, regenerated with an added f projector that was set by agreement with VASP.", "r²SCAN can give a metal moments that are too large, or that the real one lacks, and can choose the wrong order."], "values": {"mean_charges_e": {"Er": 1.6, "Fe": 0.04, "Si": -0.84}, "mean_basin_volumes_Å3": {"Er": 14.8, "Fe": 13.1, "Si": 17.7}}, "structure": {"cell": {"a": 3.83, "c": 10.421}, "sites": [["Er", "2a", 0, 0, 0], ["Fe", "4d", 0, 0.5, 0.25], ["Si", "4e", 0, 0, 0.3867]], "relaxed_in": "r²SCAN", "starting_structure": "a calculated one from the Materials Project"}, "ground_state": {"method": "r²SCAN", "program": "our DFT code", "energy_above_hull_meV_per_atom": 0, "magnetic_order_without_4f_moments": "ferromagnetic"}, "run_times": {"this_property": ["Our DFT code, r²SCAN single point with Bader charges (5 atoms, 1,125 k-points, spin-polarised): 32 s on 4 vCPUs (AMD EPYC)."]}}